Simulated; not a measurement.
{"formula": "CrP4O11", "space_group": "P2_1/c", "property": "relaxed structure and formation energy", "method": {"name": "r²SCAN+U (U = 1 eV on Cr)", "program": "dft", "known_error": "On oxides and halides with a U in our tests, it missed measured formation enthalpies by 0.03 eV per atom and volumes by 1% on average. Its competing phases and elements may have used any of our builds. Put on one zero, their energies agreed within 0.13 meV per atom in nine of ten, but about one magnetic run in fifty ended in another state."}, "notes": ["The hull is built from a list of measured and predicted phases of these elements, in the same method. Most of those were relaxed by a learned potential and then loosely by DFT, which in a few left the potential's cell as it was.", "The energies of the metals with a U, and of O₂, F₂ and Cl₂, each have a shift that is fitted to measured formation enthalpies.", "A label such as P1 counts that element's sites, in the structure's order.", "The formation energy is relative to Cr's fitted energy, black P (measured enthalpies usually start from red P or else from white P, which lies higher) and O₂'s fitted energy.", "In our tests on oxides, the gap in r²SCAN with a U missed measured ones by 0.5 eV on average, and was about as often too wide as too narrow.", "r²SCAN+U can choose the wrong magnetic order, or give one to a crystal that really has none."], "caution": "Some of these results are doubtful; see the notes after them.", "values": {"formation_energy_eV_per_atom": -2.297, "energy_above_hull_meV_per_atom": 67, "band_gap_eV": 2.33, "gap_is_direct": false, "least_direct_gap_eV": 2.35, "density_g_per_cm3": 2.77, "volume_Å3_per_atom": 13.18, "magnetic_order": "ferromagnetic", "kind_of_order_is_decided_in_this_method": false, "net_moment_μB_per_formula_unit": 4.0, "dimensions_of_bonding": 3, "is_polar": false, "nearest_neighbours_Å": {"P–O": 1.45, "Cr–O": 2.03}, "neighbours": {"Cr": "6 O (4 at 2.03 to 2.04 and 2 at 2.40 to 2.56 Å) [CrO₆ octahedron, uneven bonds, angles 84 to 96°]", "P1, P2, P3 and P4": "4 O at 1.45 to 1.62 Å", "O1 and O2": "1 P at 1.45 to 1.46 Å and 1 Cr at 2.40 to 2.56 Å (P–O–Cr 124 to 128°)", "O3, O4, O7 and O8": "1 P at 1.47 to 1.48 Å and 1 Cr at 2.03 to 2.04 Å (P–O–Cr 138 to 145°)", "O5, O6, O10 and O11": "2 P at 1.57 to 1.62 Å (130 to 136° apart)", "O9": "2 P at 1.57 Å (175° apart)"}, "lowest_mixture_of_other_formulas": [{"formula": "CrP3O9", "space_group": "P2_1/c", "share_of_atoms": 0.812, "formation_energy_eV_per_atom": -2.431, "structure_is_from": "the Materials Project"}, {"formula": "P2O5", "space_group": "Pnma", "share_of_atoms": 0.175, "formation_energy_eV_per_atom": -2.224, "structure_is_from": "the Materials Project"}, {"formula": "P", "share_of_atoms": 0.013}], "energy_above_that_mixture_meV_per_atom": 67}, "structure": {"cell": {"a": 5.161, "b": 22.905, "c": 7.439, "beta": 106.48}, "sites": [["Cr", "4e", 0.0327, 0.1202, 0.3638], ["P", "4e", 0.3383, 0.0743, 0.8216], ["P", "4e", 0.2669, 0.6811, 0.5926], ["P", "4e", 0.421, 0.7014, 1.0018], ["P", "4e", 0.477, 0.0426, 0.2202], ["O", "4e", 0.087, 0.0834, 0.6746], ["O", "4e", 0.0113, 0.6687, 0.4533], ["O", "4e", 0.271, 0.6756, 0.1245], ["O", "4e", 0.3372, 0.0643, 0.3542], ["O", "4e", 0.2846, 0.0563, 1.0113], ["O", "4e", 0.2297, 0.699, 0.7877], ["O", "4e", 0.242, 0.5595, 0.2701], ["O", "4e", 0.3059, 0.1811, 0.4952], ["O", "4e", 0.5267, 0.1291, 0.8678], ["O", "4e", 0.4597, 0.5277, 0.7186], ["O", "4e", 0.4486, 0.7295, 0.5394]], "relaxed_in": "r²SCAN+U (U = 1 eV on Cr)", "before_relaxation": {"source": "a calculated one from the Materials Project", "space_group": "P2_1/c", "cell": {"a": 5.418, "b": 22.588, "c": 7.727, "beta": 108.11}, "sites": [["Cr", "4e", 0.0047, 0.1128, 0.3742], ["P", "4e", 0.3109, 0.072, 0.8226], ["P", "4e", 0.3312, 0.6796, 0.5604], ["P", "4e", 0.4038, 0.6951, 0.9656], ["P", "4e", 0.4059, 0.0346, 0.2079], ["O", "4e", 0.08, 0.0735, 0.6622], ["O", "4e", 0.0979, 0.6574, 0.4217], ["O", "4e", 0.1938, 0.6809, 0.0451], ["O", "4e", 0.2215, 0.0446, 0.312], ["O", "4e", 0.2438, 0.046, 0.9925], ["O", "4e", 0.2738, 0.6954, 0.7434], ["O", "4e", 0.3369, 0.5639, 0.2478], ["O", "4e", 0.3474, 0.1626, 0.4855], ["O", "4e", 0.4235, 0.1364, 0.886], ["O", "4e", 0.4432, 0.5375, 0.6986], ["O", "4e", 0.4716, 0.7346, 0.5036]]}}, "notes_on_the_results": {"notes": ["DFT reaches this structure both by itself and after a learned potential has taken the relaxation's first steps. No distortion of lower symmetry was looked for, except any that an order of spins or orbitals brings, so the crystal may be unstable against one.", "The lowest orders that were compared lie within 1 meV per magnetic atom of each other, so in this method the crystal would order only below about 10 K, if at all, unless other pairs of spins couple more strongly.", "The crystal's relaxation moved far from the starting structure.", "Through its 6 O, Cr shares corners with 6 P. Through their 4 O, P1 and P2 each share corners with 1 Cr and 3 P (P–O–P 130 to 175°). Through their 4 O, P3 and P4 each share corners with 2 Cr and 2 P (P–O–P 130 to 136°).", "No other structure of this formula was found to lie lower.", "The magnetic order is undecided, since the lowest states are too close to rank with confidence.", "Occupations of the d shells' natural orbitals, out of 1 for each spin, with U = 1 eV on Cr: Cr, majority 0.99 × 2, 0.98, 0.96, 0.19 and minority 0.14, 0.07, 0.05, 0.03 × 2.", "The electrons with a U may settle in several states, and this is the lowest that a search found in this cell.", "The band gap is indirect, from a point near k = (0.2, 0, −0.27) to the zone-boundary point k = (0.5, 0, 0). Both edges of the gap belong to the majority spin. The least direct gap within one spin lies at the zone-boundary point k = (0.5, 0, −0.5). Here k is in the reciprocal axes of the conventional cell."]}, "run_times": {"relaxation_and_ground_state": ["The learned potential PET-OMat, first guess at the structure, which DFT may not use (64 atoms): 20 s on 4 vCPUs (AMD EPYC).", "r²SCAN+U single point, 7 runs (64 atoms, spin-polarised): from 36 s (10 k-points, light settings) to 3.3 min (48 k-points) on 4 vCPUs, summing to 9.0 min.", "r²SCAN+U search for the lowest filling of the orbitals, 3 runs (64 atoms, 6 k-points, spin-polarised, light settings): 54 s to 5.9 min each on 4 vCPUs, summing to 10 min.", "r²SCAN+U relaxation, 2 runs (64 atoms, spin-polarised): 85 s (10 k-points, 16 steps) and 3.8 min (12 k-points, 11 steps) on 16 vCPUs.", "r²SCAN+U single point, 19 runs (spin-polarised): from 13 s (64 atoms, 15 k-points, light settings) to 1.8 min (128 atoms, 9 k-points, light settings) on 16 vCPUs, summing to 12 min.", "r²SCAN+U single point with band energies (64 atoms, 48 k-points, bands at 48 k-points, spin-polarised): 90 s on 16 vCPUs (AMD EPYC).", "r²SCAN+U single point with band energies (64 atoms, 48 k-points, bands at 31 k-points, spin-polarised): 5 s on one H100 GPU.", "Together these used 6.4 vCPU-hours and 5 s of an H100."]}}